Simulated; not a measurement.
{"formula": "CaPdAu4", "space_group": "F-43m", "property": "Bader charges", "method": {"name": "r²SCAN, with Bader's analysis of the density", "program": "our DFT code", "known_error": "In our tests on over 100 crystals, our DFT code's and VASP's mean charges of an element differed by 0.01 e in the median, and by about 0.3 e at most, in perchlorates, where our DFT code's match a calculation with all the electrons."}, "notes": ["A Bader charge is not an oxidation state: in a salt it's usually smaller, and in an alloy it also counts how the atoms share the space.", "Our own script averages the atoms' charges, and gives any maximum of the density on a bond between two like atoms of a non-metal or metalloid to those atoms.", "Electrons between the atoms, as in an electride, count as an atom's unless the density has a maximum there.", "The values leave out spin–orbit coupling."], "structure": {"cell": {"a": 7.738}, "sites": [["Ca", "4a", 0, 0, 0], ["Pd", "4c", 0.25, 0.25, 0.25], ["Au", "16e", 0.6246, 0.6246, 0.6246]], "relaxed_in": "r²SCAN", "starting_structure": "a calculated one from the Alexandria database"}, "values": {"mean_charges_e": {"Ca": 1.48, "Pd": -0.23, "Au": -0.31}, "mean_basin_volumes_Å3": {"Ca": 13.1, "Pd": 21.6, "Au": 20.3}}, "ground_state": {"method": "r²SCAN", "program": "our DFT code", "energy_above_hull_meV_per_atom": 51, "magnetic_order": "none"}, "run_times": {"this_property": ["Our DFT code, r²SCAN single point with Bader charges (6 atoms, 9×9×9 k-mesh): 14 s on 4 vCPUs (AMD EPYC)."]}}